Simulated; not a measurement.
{"formula": "VNi6Rh2", "space_group": "C2/m", "property": "Bader charges", "method": {"name": "r²SCAN, with Bader's analysis of the density", "program": "our DFT code", "known_error": "In our tests on over 100 crystals, our DFT code's and VASP's mean charges of an element differed by 0.01 e in the median, and by about 0.3 e at most, in perchlorates, where our DFT code's match a calculation with all the electrons."}, "notes": ["Sites are numbered by element in the order of the structure's list, and are given only where an element's atoms differ by 0.05 e or more.", "A Bader charge is not an oxidation state: in a salt it's usually smaller, and in an alloy it also counts how the atoms share the space.", "Our own script averages the atoms' charges, and gives any maximum of the density on a bond between two like atoms of a non-metal or metalloid to those atoms.", "Electrons between the atoms, as in an electride, count as an atom's unless the density has a maximum there.", "The remaining notes are on the crystal's structure and ground state.", "r²SCAN can give a metal moments that are too large, or that the real one lacks, and can choose the wrong order."], "structure": {"cell": {"a": 8.179, "b": 3.52, "c": 7.679, "beta": 109.74}, "sites": [["V", "2a", 0, 0, 0], ["Ni", "4i", 0.0039, 0, 0.665], ["Ni", "4i", 0.3322, 0, 0.1124], ["Ni", "4i", 0.3398, 0, 0.451], ["Rh", "4i", 0.3373, 0, 0.7779]], "relaxed_in": "r²SCAN", "starting_structure": "a calculated one from the Alexandria database"}, "values": {"mean_charges_e": {"V": 1.21, "Ni": -0.03, "Rh": -0.52}, "charges_of_unlike_sites_e": {"Ni1": 0.0, "Ni2": -0.15, "Ni3": 0.06}, "mean_basin_volumes_Å3": {"V": 8.9, "Ni": 10.9, "Rh": 14.9}}, "ground_state": {"method": "r²SCAN", "program": "our DFT code", "energy_above_hull_meV_per_atom": 55, "magnetic_order": "ferrimagnetic"}, "run_times": {"this_property": ["Our DFT code, r²SCAN single point with Bader charges (9 atoms, 864 k-points, spin-polarised): 2.3 min on 16 vCPUs (Intel Xeon)."]}}